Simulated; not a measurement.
{"formula": "Eu2TiO5", "space_group": "Pnma", "property": "Bader charges", "method": {"name": "r²SCAN, with Bader's analysis of the density", "program": "our DFT code", "known_error": "In our tests on over 100 crystals, our DFT code's and VASP's mean charges of an element differed by 0.01 e in the median, and by about 0.3 e at most, in perchlorates, where our DFT code's match a calculation with all the electrons."}, "notes": ["Sites are numbered by element in the order of the structure's list, and are given only where an element's atoms differ by 0.05 e or more.", "A Bader charge is not an oxidation state: in a salt it's usually smaller, and in an alloy it also counts how the atoms share the space.", "Our own script averages the atoms' charges, and gives any maximum of the density on a bond between two like atoms of a non-metal or metalloid to those atoms.", "The remaining notes are on the crystal's structure and ground state.", "r²SCAN puts Eu's filled 4f levels too high, which narrows the gap of a compound of divalent Eu or closes it, and its volume can be 5% too small. It also binds trivalent Eu too weakly, by about 0.6 eV for each Eu atom beyond its usual error, in our test against measurement.", "Beside the open 4f shell of trivalent Ce, Eu or Yb, the gap in r²SCAN usually opens at the 4f levels, and was 4 to 8 times too narrow in our tests on five oxides.", "r²SCAN can choose the wrong magnetic order, or give one to a crystal that really has none."], "caution": "The crystal's structure or ground state is in some doubt; see the notes after the results.", "values": {"mean_charges_e": {"Eu": 2.1, "Ti": 2.27, "O": -1.29}, "charges_of_unlike_sites_e": {"O1": -1.25, "O2": -1.29, "O3": -1.28, "O4": -1.29, "O5": -1.36}, "mean_basin_volumes_Å3": {"Eu": 15.2, "Ti": 7.7, "O": 14.9}}, "structure": {"cell": {"a": 10.603, "b": 3.778, "c": 11.25}, "sites": [["Eu", "4c", 0.1066, 0.25, 0.2197], ["Eu", "4c", 0.1355, 0.25, 0.5604], ["Ti", "4c", 0.1833, 0.25, 0.8777], ["O", "4c", 0.021, 0.25, 0.8394], ["O", "4c", 0.2267, 0.25, 0.0414], ["O", "4c", 0.2681, 0.25, 0.7295], ["O", "4c", 0.2639, 0.25, 0.3813], ["O", "4c", 0.4932, 0.25, 0.1033]], "relaxed_in": "r²SCAN", "starting_structure": "a measured one from the Crystallography Open Database"}, "ground_state": {"method": "r²SCAN", "program": "our DFT code", "energy_above_hull_meV_per_atom": 0, "magnetic_order": "ferromagnetic"}, "notes_on_the_results": {"notes": ["The remaining notes are on the crystal's structure and ground state.", "Its Eu has a moment of about 6 μB, which marks it as trivalent, or nearly so. The real trivalent ion has no moment in its ground state, since its orbital moment, which is left out here, cancels its spin. r²SCAN also puts its one empty majority-spin 4f level at or just above the Fermi level, which closes any real gap or makes it far too narrow."]}, "run_times": {"this_property": ["Our DFT code, r²SCAN single point with Bader charges (32 atoms, 96 k-points, spin-polarised): 3.0 min on 16 vCPUs (AMD EPYC)."]}}